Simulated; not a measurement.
{"property": "core-level binding energies and their shifts (XPS)", "surface": "amorphous Ta₂O₅ with 4.7 OH per nm²", "species": "What this step leaves on the surface.", "step": "Co-reactant's ligand exchange, on amorphous Ta₂O₅ with 4.7 OH per nm²: first ZrCp(NMe₂)₃ binds at O–H and loses NMe₂ as HNMe₂; and in this step H₂O replaces the grafted group's NMe₂ with OH, releasing HNMe₂", "equation": "O–Zr(C₅H₅)(NMe₂)₂* + H₂O → O–Zr(C₅H₅)(NMe₂)(OH)* + HNMe₂", "notation": "A star marks what is bound to the surface. The atoms before a grafted atom count the surface's hydrogens that its ligands have taken, and it may be bonded to more. Cp is cyclopentadienyl and NMe₂ is dimethylamido.", "molecules": ["ZrCp(NMe₂)₃, (cyclopentadienyl)tris(dimethylamido)zirconium", "H₂O, water", "HNMe₂, dimethylamine"], "structure_from": "r²SCAN+rVV10 in our DFT code relaxed it, after a search with a learned potential. Nothing here shows that the step occurs, and the product may have lower forms.", "series": ["Core levels after a step on several surfaces: first ZrCp(NMe₂)₃ binds at X–H and loses NMe₂ as HNMe₂; and in this step H₂O replaces the grafted group's NMe₂ with OH, releasing HNMe₂, changing the surface", "Core levels after a step on amorphous Ta₂O₅ with 4.7 OH per nm²: first M(C₅H₅)(NMe₂)₃ binds at O–H and loses NMe₂ as HNMe₂; and in this step H₂O replaces the grafted group's NMe₂ with OH, releasing HNMe₂, changing the central atom M", "Core levels after a step on amorphous Ta₂O₅ with 4.7 OH per nm²: first a precursor of Zr binds at O–H and loses NMe₂ as HNMe₂; and in this step H₂O replaces the grafted group's NMe₂ with OH, releasing HNMe₂, changing the rest of the precursor"], "slab": "The slab was cut from a glass that the learned potential PET-MAD-S 1.6 quenched from the melt, and that r²SCAN+rVV10 relaxed to zero stress. Its lower part is held, and carries three split water molecules. That potential placed the water, and annealed the slab, and r²SCAN+rVV10 then chose among several forms. Here its cell has 67 O, 24 Ta, 23 H, Zr, 7 C and N in all, on 1.27 nm², which makes 0.79 of the added species per nm². This is one patch of 1.3 nm² of one glass, whose sites differ from each other and from other patches'. The clean face is metastable, as a rearranged form of a slab of 102 atoms lies about 1.0 eV lower in r²SCAN+rVV10.", "definition": "A binding energy is the energy that takes one electron out of that atom's core shell, with the other electrons relaxed and the nuclei held, as in the main line of an X-ray photoelectron spectrum (XPS). It counts from the clean face's vacuum level, with the substrate's own lines held where they are on the clean face, as spectra are aligned in practice. A measured spectrum counts from the sample's Fermi level, and so lies several eV lower, so it's the distances between the lines here, the substrate's included, that compare with one. A shift is this line less the other, so that a positive one is a higher binding energy. Its initial-state part is the change in the depth of the shell's Kohn–Sham level without a hole, and its final-state part is the rest, which is negative where the hole is better screened. Satellites, multiplets and vibrations are left out.", "method": "Plane-wave PAW DFT in VASP 6.6.1, in r²SCAN, HSE06 and PBEsol, all on that one structure, with a cutoff of 450 eV, real-space projectors, Gaussian smearing of 0.05 eV, the Γ point, and the Coulomb kernel cut off across the vacuum. The PAW files are O, Ta_pv, H, Zr_sv, C and N_GW. Each energy is the difference of two self-consistent total energies, with and without the hole (ΔSCF). The hole is spherical and has no spin, and the rest of the core is frozen. The runs have no spin. The electron leaves the slab. Our own classical correction turns the thin slab, with a hole in every cell, into a thick solid with one hole. It treats the hole as a charge in a layered dielectric (after Komsa and Pasquarello, Phys. Rev. Lett. 110, 095505, 2013), whose permittivity is the slab's own answer to a field in r²SCAN. With a hole the bands' fillings are held, with few or no empty bands, so VASP's warnings of too few bands and of their order are expected. The energy is minimised until a step gains under 3 meV, or for at most 16 steps (twice, if those still gain over 30), in PBEsol from the ground state's orbitals, and then in each other functional from the last one's. That aims at the state which grows out of the ground state, though where the hole pulls an empty level down, electrons can drift into it. Charges are Bader's, from critic2, and count the hole's own. They're only a rough guide to a shift, since a hole makes its atom's basin swell, and the border between two atoms of one element moves easily. So a species' gain of Bader electrons overstates what the hole draws from the slab, most of all where its atom is bonded to the surface. A bond here is a distance within about 0.4 Å of the sum of two covalent radii.", "scale": "The calculation gives only differences, so each functional is made to match one measured line of each element, which no shift depends on: Zr 3d5/2 at 178.8 eV from the Fermi level in zirconium (as given by the X-Ray Data Booklet), with HSE06 made to match r²SCAN on ZrCl4 gas instead; O 1s at 539.9 eV in H2O gas (as given by Ozaki et al., 2016); N 1s at 405.52 eV in NH3 gas (as given by Jana and Herbert, 2023); C 1s at 290.84 eV in CH4 gas (as given by Wang and Chong, 2025); Ta 4f7/2 at 21.6 eV from the Fermi level in tantalum (as given by the X-Ray Data Booklet), with HSE06 made to match r²SCAN on TaCl5 gas instead. ", "known_errors": "Our lab check was on OH, water and small molecules on oxides, half of them on TiO₂. r²SCAN missed 14 measured shifts between two lines of one element in one sample by 0.30 eV on average, or 11% of their mean size (HSE06 by 0.31 eV and PBEsol by 0.29 eV), and by 1.1 at most, and had the right sign in 14 of the 14 of 0.2 eV or more. It missed 4 distances between lines of unlike elements by 0.34 eV on average, or 0.16% (HSE06 by 0.26 eV and PBEsol by 0.53 eV), and by 0.5 at most. That met our own marks. It had no case like this one, with such a species on this sort of substrate, so these values' errors may be larger. A transition metal's own line in a compound is less sure: r²SCAN missed 6 measured shifts of Ti, Cr, Fe and Co between gases by 0.45 eV on average, or 18% (HSE06 by 0.30 eV). The scale of Zr and Ta is set in a metallic crystal, and carries over to other materials less well. On such scales r²SCAN's binding energies of gases were off from measurements by -0.1 to +0.1 eV for Sn, -1.2 to -0.3 eV for Ti, -1.1 to -0.3 eV for Cr, +0.3 to +0.4 eV for Fe and +0.2 to +0.9 eV for Co (at most 0.3%), and no other element was tested. A distance between such a line and another element's has that error too, and shifts between like compounds should be surer. On the molecules by which we chose the PAW files, r²SCAN's shifts differed on average from those of all-electron PySCF, whose whole core relaxes, by 0.05 eV for Zr (2%; 4 molecules; 0.05 eV in the final-state part alone), 0.03 eV for O (2%; 8 molecules; 0.05 eV in the final-state part alone), 0.04 eV for N (1%; 8 molecules; 0.02 eV in the final-state part alone), 0.05 eV for C (1%; 10 molecules; 0.03 eV in the final-state part alone) and 0.19 eV for Ta (6%; 3 molecules; 0.07 eV in the final-state part alone). In tests on a few insulators and semiconductors, a line moved by 0.03 eV on average and 0.16 at most with the holes twice as far apart, at the same coverage (21 holes, in PBEsol); by 0.03 eV on average and 0.10 at most with a thicker slab (9 holes, in PBEsol); by 0.01 eV on average and 0.08 at most with a finer k-mesh (15 holes, in PBEsol); by 0.03 eV on average and 0.13 at most with a cutoff of 600 eV and exact projectors (9 holes, in r²SCAN). Between our thin slabs of one compound, the distance of the substrate's own lines from each other varies by up to about 0.4 eV (0.7 in SrTiO₃). No shift of a surface species from a free molecule was checked against measurements, and such a one also has the error of the face's vacuum level. The lines are for this coverage, and include the field of the species in the other cells. In three PBEsol tests outside metals, a quarter of the coverage moved a line by 0.14 to 0.37 eV, or 14 to 27% of the species' change to the vacuum level. A line also depends on its structure: bonds 0.02 Å shorter moved one molecule's Hf 4f by 0.22 eV.", "doubts_on_the_structure": ["Each line's atom is described by its bonds in the structure that was used."], "substrate": {"about": "Its own lines are of a hole on one atom near the clean slab's middle, which is only 6 Å under its outermost atoms, moved by their initial-state shifts to the mean of that element's atoms there.", "binding_energy_eV": {"Ta 4f7/2": {"r²SCAN": 31.09, "HSE06": 31.19, "PBEsol": 30.48}, "O 1s": {"r²SCAN": 535.23, "HSE06": 535.32, "PBEsol": 535.34}}, "standard_deviation_of_those_atoms'_levels_in_r²SCAN_eV": {"Ta": 0.24, "O": 0.39}, "electronic_permittivity_in_the_slab's_middle_in_r²SCAN": 4.7, "change_of_the_vacuum_level_from_the_clean_face's_in_r²SCAN_eV": -0.44}, "lines": [{"line": "Zr 3d5/2", "atom": "Zr1", "which_is": "Zr in C7H12NOZr, bonded to O, N and 5 C, and to O of the surface", "atoms_like_it_with_itself": 1, "bond_lengths_ang": {"O": [2.02], "N": [2.03], "C": [2.51, 2.53, 2.53, 2.53, 2.54], "surface O": [1.97]}, "height_over_the_clean_face's_outermost_heavy_atom_ang": 0.9, "binding_energy_eV": {"r²SCAN": 185.86, "HSE06": 185.81, "PBEsol": 185.56}, "shifts": [{"from": "free ZrCp(NMe2)3's Zr bonded to 3 N and 5 C", "eV": {"r²SCAN": 0.4, "HSE06": 0.41, "PBEsol": 0.37}, "initial-state_part_in_r²SCAN_eV": 0.95, "final-state_part_in_r²SCAN_eV": -0.55}], "in_r²SCAN": {"bader_charge_without_and_with_the_hole_e": [2.4, 2.34], "species'_gain_of_bader_electrons_with_the_hole": 0.26, "correction_for_the_hole's_images_already_included_eV": 2.91}}, {"line": "O 1s", "atom": "O2", "which_is": "O in C7H12NOZr, bonded to H and Zr", "atoms_like_it_with_itself": 1, "bond_lengths_ang": {"H": [0.96], "Zr": [2.02]}, "hydrogen_bonds": ["accepted from O, 1.81 Å from the H"], "height_over_the_clean_face's_outermost_heavy_atom_ang": 1.5, "binding_energy_eV": {"r²SCAN": 536.5, "HSE06": 536.47, "PBEsol": 536.53}, "shifts": [{"from": "the substrate's own line", "eV": {"r²SCAN": 1.27, "HSE06": 1.16, "PBEsol": 1.19}, "initial-state_part_in_r²SCAN_eV": -0.07, "final-state_part_in_r²SCAN_eV": 1.34}, {"from": "free H2O's O bonded to 2 H", "eV": {"r²SCAN": -3.4, "HSE06": -3.43, "PBEsol": -3.37}, "initial-state_part_in_r²SCAN_eV": -0.31, "final-state_part_in_r²SCAN_eV": -3.09}], "in_r²SCAN": {"bader_charge_without_and_with_the_hole_e": [-1.29, -0.78], "species'_gain_of_bader_electrons_with_the_hole": 0.14, "correction_for_the_hole's_images_already_included_eV": 2.95}}, {"line": "N 1s", "atom": "N3", "which_is": "N in C7H12NOZr, bonded to 2 C and Zr", "atoms_like_it_with_itself": 1, "bond_lengths_ang": {"C": [1.44, 1.46], "Zr": [2.03]}, "height_over_the_clean_face's_outermost_heavy_atom_ang": 1.1, "binding_energy_eV": {"r²SCAN": 402.62, "HSE06": 402.64, "PBEsol": 402.78}, "shifts": [{"from": "free ZrCp(NMe2)3's N bonded to 2 C and Zr (the mean of 3 such atoms, at 402.79 eV in r²SCAN, which lie from 402.59 to 402.92)", "eV": {"r²SCAN": -0.18, "HSE06": -0.17, "PBEsol": -0.21}, "initial-state_part_in_r²SCAN_eV": 0.65, "final-state_part_in_r²SCAN_eV": -0.83}], "in_r²SCAN": {"bader_charge_without_and_with_the_hole_e": [-1.28, -1.2], "species'_gain_of_bader_electrons_with_the_hole": 0.13, "correction_for_the_hole's_images_already_included_eV": 2.91}}, {"line": "C 1s", "atom": "C4", "which_is": "C in C7H12NOZr, bonded to 3 H and N", "atoms_like_it_with_itself": 2, "bond_lengths_ang": {"H": [1.09, 1.1, 1.1], "N": [1.44]}, "height_over_the_clean_face's_outermost_heavy_atom_ang": 1.7, "binding_energy_eV": {"r²SCAN": 290.47, "HSE06": 290.5, "PBEsol": 290.42}, "shifts": [{"from": "free ZrCp(NMe2)3's C bonded to 3 H and N", "eV": {"r²SCAN": -0.34, "HSE06": -0.31, "PBEsol": -0.38}, "initial-state_part_in_r²SCAN_eV": 0.4, "final-state_part_in_r²SCAN_eV": -0.74}], "in_r²SCAN": {"bader_charge_without_and_with_the_hole_e": [0.47, -0.72], "species'_gain_of_bader_electrons_with_the_hole": 0.1, "correction_for_the_hole's_images_already_included_eV": 2.99}}, {"line": "C 1s", "atom": "C5", "which_is": "C in C7H12NOZr, bonded to H, 2 C and Zr", "atoms_like_it_with_itself": 5, "bond_lengths_ang": {"H": [1.08], "C": [1.41, 1.42], "Zr": [2.51]}, "height_over_the_clean_face's_outermost_heavy_atom_ang": 1.6, "binding_energy_eV": {"r²SCAN": 289.75, "HSE06": 289.88, "PBEsol": 289.8}, "shifts": [{"from": "free ZrCp(NMe2)3's C bonded to H, 2 C and Zr", "eV": {"r²SCAN": -0.08, "HSE06": -0.06, "PBEsol": -0.1}, "initial-state_part_in_r²SCAN_eV": 0.58, "final-state_part_in_r²SCAN_eV": -0.66}], "in_r²SCAN": {"bader_charge_without_and_with_the_hole_e": [-0.14, -1.29], "species'_gain_of_bader_electrons_with_the_hole": 0.11, "range_of_the_like_atoms'_initial-state_shifts_from_this_one_eV": [-0.11, 0.05], "correction_for_the_hole's_images_already_included_eV": 3.0}}, {"line": "O 1s", "atom": "O6", "which_is": "surface O bonded to Ta, and to Zr of the species", "atoms_like_it_with_itself": 1, "bond_lengths_ang": {"Ta": [1.89], "species Zr": [1.97]}, "height_over_the_clean_face's_outermost_heavy_atom_ang": -1.0, "binding_energy_eV": {"r²SCAN": 534.64, "HSE06": 534.63, "PBEsol": 534.76}, "shifts": [{"from": "the substrate's own line", "eV": {"r²SCAN": -0.59, "HSE06": -0.68, "PBEsol": -0.58}, "initial-state_part_in_r²SCAN_eV": -0.58, "final-state_part_in_r²SCAN_eV": -0.01}], "in_r²SCAN": {"bader_charge_without_and_with_the_hole_e": [-1.21, -0.74], "correction_for_the_hole's_images_already_included_eV": 2.68}}, {"line": "O 1s", "atom": "O7", "which_is": "surface O bonded to 2 H and Ta", "atoms_like_it_with_itself": 1, "bond_lengths_ang": {"H": [0.97, 0.98], "Ta": [2.35]}, "hydrogen_bonds": ["donated to O, 2.24 Å from the H"], "height_over_the_clean_face's_outermost_heavy_atom_ang": -2.3, "binding_energy_eV": {"r²SCAN": 538.81, "HSE06": 538.87, "PBEsol": 538.63}, "shifts": [{"from": "the substrate's own line", "eV": {"r²SCAN": 3.58, "HSE06": 3.56, "PBEsol": 3.29}, "initial-state_part_in_r²SCAN_eV": 1.56, "final-state_part_in_r²SCAN_eV": 2.02}], "in_r²SCAN": {"bader_charge_without_and_with_the_hole_e": [-1.29, -0.83], "correction_for_the_hole's_images_already_included_eV": 2.5}}, {"line": "O 1s", "atom": "O8", "which_is": "surface O bonded to 2 Ta", "atoms_like_it_with_itself": 1, "bond_lengths_ang": {"Ta": [1.9, 1.94]}, "height_over_the_clean_face's_outermost_heavy_atom_ang": -2.0, "binding_energy_eV": {"r²SCAN": 534.66, "HSE06": 534.67, "PBEsol": 534.76}, "shifts": [{"from": "the substrate's own line", "eV": {"r²SCAN": -0.57, "HSE06": -0.65, "PBEsol": -0.59}, "initial-state_part_in_r²SCAN_eV": -0.57, "final-state_part_in_r²SCAN_eV": 0.0}], "in_r²SCAN": {"bader_charge_without_and_with_the_hole_e": [-1.18, -0.73], "correction_for_the_hole's_images_already_included_eV": 2.53}}], "agreement_of_the_functionals": {"shifts_whose_sign_they_agree_on": 8, "shifts_whose_sign_they_disagree_on": 0, "other_shifts_within_0.1_eV_of_zero_in_one_or_more": 1, "their_mean_span": "0.09 eV, or 8% of the shifts' mean size"}, "clean_face's_top_atoms'_binding_energies_in_r²SCAN_eV": ["O bonded to H and Ta, 1.2 Å deep: 535.55", "O bonded to H and Ta, 0.3 Å deep: 537.35", "O bonded to H and 2 Ta, 1.8 Å deep: 536.95", "O bonded to 2 Ta, 3.0 Å deep: 535.31", "O bonded to 3 Ta, 2.8 Å deep: 535.59"], "structure": {"about": "In Å, with z along the outward normal. The atoms with lines are numbered, and the rest of the species and the slab's nearest atoms follow.", "cell_ang": [[11.128, 0.0, 0.0], [-0.443, 11.412, 0.0], [0.0, 0.0, 26.0]], "atoms": ["Zr1 0.00 0.00 0.00", "O2 0.68 1.81 0.59", "N3 1.55 -1.30 0.22", "C4 1.89 -2.59 0.76", "C5 -2.40 0.21 0.70", "O6 -0.26 0.15 -1.95", "O7 -1.01 -3.13 -3.19", "O8 1.66 1.91 -2.89", "C -1.53 -1.90 0.69", "C -2.32 -0.99 -0.04", "C -1.67 0.04 1.90", "C -1.13 -1.26 1.90", "H -1.26 -2.90 0.38", "H -2.75 -1.16 -1.01", "H -2.92 1.11 0.39", "H -1.54 0.78 2.68", "H -0.50 -1.69 2.67", "C 2.69 -0.64 -0.41", "H 2.23 -3.27 -0.03", "H 2.70 -2.51 1.50", "H 1.03 -3.04 1.25", "H 3.47 -0.40 0.33", "H 3.14 -1.26 -1.19", "H 2.39 0.30 -0.90", "H 0.29 2.44 1.20", "H -0.31 -2.56 -2.84", "H -0.57 -3.92 -3.54", "H 1.68 2.96 -0.37", "Ta 0.34 0.76 -3.64", "Ta 2.26 3.74 -2.78", "Ta -2.03 -1.97 -4.96", "O -0.78 -0.75 -4.41", "O 1.86 -0.69 -3.60", "O 2.10 3.68 -0.89", "O 3.02 3.50 -4.65", "O 0.59 4.36 -3.41", "H 4.73 -4.29 -0.53", "O -0.83 -3.24 -5.93", "O -0.90 2.20 -3.89", "O -2.95 -3.93 -5.02", "O 4.26 2.85 -2.67", "O 1.03 1.10 -5.53", "O 4.76 -3.68 -1.27", "H 4.48 2.19 -2.00", "O -3.57 -1.29 -3.90", "O 4.59 -2.21 -3.72", "O -0.25 -5.52 -5.09", "Ta 4.45 2.31 -4.68", "O 2.50 -3.58 -3.60"]}, "run_times": ["the ground state of a slab in VASP, in PBEsol and then r²SCAN and then HSE06, with its answer to a field (123 atoms): 2,671 s on 16 vCPUs (AMD EPYC).", "a core hole of a slab in VASP, in PBEsol and then r²SCAN and then HSE06, 8 runs (123 atoms): 947 to 2,092 s each on 16 vCPUs (AMD EPYC, Intel Xeon)."]}